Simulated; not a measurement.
{"formula": "YbNi", "space_group": "Pnma", "property": "electric field gradients and quadrupole couplings", "method": {"name": "r²SCAN", "program": "our DFT code", "known_error": "In our tests on 74 crystals, none a known magnet or with a U, 83 quadrupole couplings lay typically 10% from the measured ones, but small ones can be far off, and in four salts with nearly degenerate d orbitals Fe's Mössbauer splittings were mostly 1.6 to 3 times too large."}, "notes": ["The gradients are for atoms at rest. Vzz is the tensor's principal value of largest size. A coupling is the size of eQVzz/h, for the isotope's tabulated quadrupole moment Q (Stone, IAEA, INDC(NDS)-0833, 2021).", "Spin–orbit coupling is left out, which can move the gradients at and beside Yb. In our tests it moved some heavy elements' by next to nothing, and Bi's in Bi₂Se₃ by over half.", "The gradient at Ni is less sure than the known error says. In our repeats of gradients over 0.3 × 10²¹ V/m² that passed our other checks, our DFT code's and VASP's sizes differed by over a quarter at 17 of 48 sites of Ni and 12 of 44 of Ir, against 4% of all others.", "The gradients are those of the magnetic state, whose order, uneven filling of the orbitals or slight distortion can give a site a gradient or an asymmetry that the structure's symmetry forbids. Where it makes a site's atoms differ, the largest is given. An NQR line leaves out the hyperfine field of that order, which would split it.", "The remaining notes are on the crystal's structure and ground state.", "r²SCAN binds trivalent Yb too weakly, by about 0.6 eV for each Yb atom beyond its usual error, and divalent YbCl₂ by 0.4, in our tests against measurement. It also puts Yb's filled 4f levels too high, which narrows the gap of a compound of divalent Yb or closes it."], "caution": "The crystal's structure or ground state is in some doubt; see the notes after the results.", "structure": {"cell": {"a": 7.305, "b": 3.94, "c": 5.469}, "sites": [["Yb", "4c", 0.1786, 0.25, 0.1206], ["Ni", "4c", 0.0295, 0.25, 0.6087]], "relaxed_in": "r²SCAN", "starting_structure": "a calculated one from the Materials Project"}, "values": {"sites": {"Yb": {"Vzz_1e21_V_per_m2": null}, "Ni": {"Vzz_1e21_V_per_m2": 2.22, "asymmetry": 0.1, "Vzz_axis": "at 89° to its shortest bond (to Ni)", "isotope": "61Ni", "quadrupole_coupling_size_MHz": 8.69, "highest_NQR_line_MHz": 4.35}}}, "ground_state": {"method": "r²SCAN", "program": "our DFT code", "energy_above_hull_meV_per_atom": 4, "magnetic_order": "antiferromagnetic", "kind_of_order_is_decided_in_this_method": false}, "notes_on_the_results": {"notes": ["In 10²¹ V/m², Vzz comes out as −9.22 (asymmetry 0.05) at Yb. That isn't given as a value, since the f shell may be partly filled, and this calculation can't be relied on for which of its orbitals are filled.", "Among the atoms of Ni, Vzz lies along 2 different directions.", "By Löwdin's projections, Ni's d orbitals hold 8.91 electrons, and dxy + dx²−y² − (dxz + dyz)/2 − dz² is −0.05, with z along the axis of Vzz. These counts move charge from anions to cations, so they compare only between sites with like neighbours, and to about 0.03 electron. A positive imbalance makes Vzz more positive, but uneven p orbitals, which aren't counted, often outweigh it.", "The remaining notes are on the crystal's structure and ground state.", "The magnetic order is undecided, since the lowest states are too close to rank with confidence. DFT often gives a metal weak moments that the real one lacks, so this one's may not be real.", "Spin–orbit coupling takes the ground state's density of states at the Fermi level from 2.07 to 4.51 per eV per atom. So large a change may come from a sharp peak, and is then unreliable.", "Spin–orbit coupling takes the ground state's largest spin moment from 0.32 to 0.17 μB."]}, "run_times": {"this_property": ["Our DFT code, r²SCAN single point with electric field gradients (16 atoms, 576 k-points, spin-polarised): 9.4 min on 32 vCPUs (Intel Xeon).", "Our DFT code, r²SCAN single point with electric field gradients (16 atoms, 300 k-points, spin-polarised): 4.2 min on 16 vCPUs (AMD EPYC).", "Our DFT code, r²SCAN single point (16 atoms, 360 k-points, spin-polarised): 7.6 min on 32 vCPUs (AMD EPYC).", "Together these used 10 vCPU-hours."]}}